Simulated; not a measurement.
{"material": "Al0.75Sc0.25N with Ca on 4.17% of the cation sites and Zr on 4.17% of the cation sites, stress-free", "wanted": "its permittivity, stiffness and piezoelectric constants", "series": ["Wurtzites with 2 Ca on cation sites and 2 Zr on cation sites, in a cell of 48 formula units, stress-free: the host changes", "Al0.75Sc0.25N with 2 X on cation sites and 2 Zr on cation sites, in a cell of 48 formula units, stress-free: the element X changes", "Al0.75Sc0.25N with 2 Ca on cation sites and 2 X on cation sites, in a cell of 48 formula units, stress-free: the element X changes", "Al0.75Sc0.25N with n Ca on cation sites and n Zr on cation sites, in a cell of 48 formula units, stress-free: the number n changes"], "method": "Plane-wave PAW DFT in our DFT code, at 0 K, in a neutral periodic cell of 48 formula units, Al32Sc12Zr2Ca2N48, with a smooth cutoff centred at 570 eV (510 in HSE06). Structures were searched with the learned potential PET-MAD, and relaxed on the forces of r²SCAN+rVV10. The cations are in one fixed quasi-random arrangement. The cell's a and c are relaxed, and it keeps its hexagonal shape. Values in r²SCAN, PBEsol, LDA and HSE06 are each relaxed again in that functional, on its own lattice. Gaps are between the last filled and the first empty level on four k-points that include Γ, after a search for lower electronic states. Optical permittivities and Born charges are by perturbation theory, on k-points that our DFT code refines. The ions' harmonic response, the stiffness and the Berry phases are by finite differences on the k-point (¼, ¼, ¼), and in HSE06 on those four points.", "definitions": "Permittivities are relative and at fixed strain, stiffnesses are at fixed field, and piezoelectric constants are the proper ones. All are those of one domain, with no part from moving walls, hopping defects or a change of phase. Axis 3 is c, from a cation to the anion that it bonds along c, and the tensors are averaged about it. d33f = e33/C33 and e31f = e31 − e33·C13/C33 are a clamped film's, kt² = e33²/(e33² + ε₀·ε33·C33), and the sound speed is the longitudinal one at open circuit. The effective polar frequency is that at which one vibration with all the Born charges' strength would give the ions' part of the permittivity. The shifts are means along axis 3, for a field or a strain along it, and linearity is tested only there. Coordinations are Hoppe's effective ones.", "known_errors": ["Mean errors of r²SCAN+rVV10 against measurements at room temperature, with marks that were set beforehand: undoped wurtzites' stiffness, 5% on 15 values (mark 10%); undoped wurtzites' piezoelectric constants, 17% on 6 values (mark 20%); undoped wurtzites' static permittivity, 8% on 5 values (mark 15%); AlScN's stiffness, 5% on 14 values (mark 10%) and 8% on 6 changes with doping (mark 50%); AlScN's piezoelectric constants e, 10% on 11 values (mark 20%) and 22% on 2 changes with doping (mark 50%); AlScN's piezoelectric constants d, 13% on 7 values (mark 30%); d33 in wurtzite alloys other than AlScN, 57% on 4 values (mark 30%), which misses; their gain in d33, 37% on 6 changes with doping (mark 50%); AlN alloys' coupling, 36% on 7 values (mark 30%) and 65% on 2 changes with doping (mark 50%), which misses; AlN alloys' sound speed, 6% on 5 values (mark 7%) and 20% on 3 changes with doping (mark 50%); AlN alloys' static permittivity, 19% on 8 values (mark 20%); wurtzites' optical permittivity, 12% on 11 values (mark 10%) and 37% on 5 changes with doping (mark 50%), which misses.", "For AlN and its alloys alone, the sizes were off by these amounts: static permittivity −35 to +15% (9 values); constants e −13 to +24% (14 values); constants d −22 to +28% (9 values); coupling −4 to +94% (7 values); stiffness −16 to +14% (19 values); optical permittivity −6 to −3% (3 values).", "Most alloys' measured values are films' or resonators', and laboratories differ by up to about half, so that error may not all be the method's. Strained films, GaN's piezoelectric constants and hosts other than AlN, GaN and ZnO weren't checked against measurements.", "Against denser k-meshes, in three alloys, the semilocal permittivities, stiffnesses and e33 moved by 0.2% at most, and the shears' e by under 2%.", "In 8 polar cells VASP, along our DFT code's patterns of shifts, differed on average by 12.6% in the ions' part of ε33, 1.2% in e33 and 0.3% in C33.", "In 12 nitride alloys, the standard deviation between two or three quasi-random arrangements was 0 to 8% in e33, 1 to 12% in d33f and 0 to 5% in ε33."], "phases": {"wurtzite": {"static_permittivity_33": {"r²SCAN+rVV10": 13.05, "r²SCAN": 13.08, "PBEsol": 14.02, "LDA": 13.79, "HSE06": 12.93}, "static_permittivity_11": {"r²SCAN+rVV10": 9.62, "r²SCAN": 9.66, "PBEsol": 10.19, "LDA": 10.0, "HSE06": 9.43}, "optical_permittivity_33": {"r²SCAN+rVV10": 5.23, "r²SCAN": 5.21, "PBEsol": 5.74, "LDA": 5.69, "HSE06": 4.98}, "optical_permittivity_11": {"r²SCAN+rVV10": 5.01, "r²SCAN": 4.99, "PBEsol": 5.46, "LDA": 5.41, "HSE06": 4.77}, "e33_C_per_m2": {"r²SCAN+rVV10": 2.31, "r²SCAN": 2.23, "PBEsol": 2.47, "LDA": 2.59, "HSE06": 2.32}, "e31_C_per_m2": {"r²SCAN+rVV10": -0.72, "r²SCAN": -0.69, "PBEsol": -0.74, "LDA": -0.79, "HSE06": -0.7}, "e15_C_per_m2": {"r²SCAN+rVV10": -0.31, "r²SCAN": -0.29, "PBEsol": -0.31, "LDA": -0.33, "HSE06": -0.3}, "d33_pm_per_V": {"r²SCAN+rVV10": 18.0, "r²SCAN": 16.8, "PBEsol": 23.2, "LDA": 24.6, "HSE06": 18.2}, "d31_pm_per_V": {"r²SCAN+rVV10": -6.8, "r²SCAN": -6.4, "PBEsol": -8.7, "LDA": -9.2, "HSE06": -6.8}, "d15_pm_per_V": {"r²SCAN+rVV10": -3.2, "r²SCAN": -3.1, "PBEsol": -3.4, "LDA": -3.4, "HSE06": -3.0}, "d33f_pm_per_V": {"r²SCAN+rVV10": 10.19, "r²SCAN": 9.79, "PBEsol": 12.22, "LDA": 12.51, "HSE06": 10.36}, "e31f_C_per_m2": {"r²SCAN+rVV10": -2.03, "r²SCAN": -1.92, "PBEsol": -2.3, "LDA": -2.49, "HSE06": -2.04}, "thickness_coupling_kt2_percent": {"r²SCAN+rVV10": 16.9, "r²SCAN": 15.9, "PBEsol": 19.5, "LDA": 21.0, "HSE06": 17.4}, "C33_GPa": {"r²SCAN+rVV10": 226, "r²SCAN": 228, "PBEsol": 202, "LDA": 207, "HSE06": 224}, "C11_GPa": {"r²SCAN+rVV10": 298, "r²SCAN": 297, "PBEsol": 282, "LDA": 295, "HSE06": 301}, "C12_GPa": {"r²SCAN+rVV10": 148, "r²SCAN": 144, "PBEsol": 145, "LDA": 155, "HSE06": 146}, "C13_GPa": {"r²SCAN+rVV10": 129, "r²SCAN": 126, "PBEsol": 128, "LDA": 136, "HSE06": 129}, "C44_GPa": {"r²SCAN+rVV10": 96, "r²SCAN": 96, "PBEsol": 91, "LDA": 94, "HSE06": 98}, "sound_speed_along_c_km_per_s": {"r²SCAN+rVV10": 8.86, "r²SCAN": 8.86, "PBEsol": 8.5, "LDA": 8.59, "HSE06": 8.85}, "gap_eV": {"r²SCAN+rVV10": 3.25, "r²SCAN": 3.27, "PBEsol": 2.87, "LDA": 2.86, "HSE06": 4.16}, "lattice_constants_A": {"r²SCAN+rVV10": [3.273, 5.025], "r²SCAN": [3.276, 5.039], "PBEsol": [3.279, 5.007], "LDA": [3.255, 4.956], "HSE06": [3.274, 5.023]}, "what_explains_them_in_r²SCAN+rVV10": {"c_over_a": 1.535, "mean_u": 0.3945, "least_and_most_buckling_of_a_column_A": [0.32, 0.64], "volume_per_cation_site_A3": 23.31, "density_g_per_cm3": 3.47, "by_element": {"Al": {"coordination": 4.0, "bond_A": 1.907, "bader_charge_e": 2.49, "born_charge_11_33_e": [2.63, 2.76], "shift_against_N_pm_per_MV_per_cm": 0.27, "shift_against_N_pm_per_percent_of_strain": 1.0}, "Zr": {"coordination": 4.1, "bond_A": 2.064, "bader_charge_e": 2.29, "born_charge_11_33_e": [3.89, 4.28], "shift_against_N_pm_per_MV_per_cm": 0.38, "shift_against_N_pm_per_percent_of_strain": 1.65}, "Sc": {"coordination": 4.0, "bond_A": 2.083, "bader_charge_e": 1.88, "born_charge_11_33_e": [3.02, 3.28], "shift_against_N_pm_per_MV_per_cm": 0.48, "shift_against_N_pm_per_percent_of_strain": 2.21}, "Ca": {"coordination": 4.1, "bond_A": 2.261, "bader_charge_e": 1.43, "born_charge_11_33_e": [2.12, 2.12], "shift_against_N_pm_per_MV_per_cm": 0.34, "shift_against_N_pm_per_percent_of_strain": 2.2}, "N": {"coordination": 3.7, "bond_A": 1.947, "bader_charge_e": -2.29, "born_charge_11_33_e": [-2.76, -2.92]}}, "largest_shear_stress_that_the_held_shape_leaves_GPa": 0.6, "effective_polar_frequency_11_33_per_cm": [599, 488], "ions'_part_of_the_permittivity_33": {"linear": 7.82, "between fields of ±1 MV/cm": 7.81}, "with_the_ions_clamped": {"e33_C_per_m2": -0.5, "C33_GPa": 369}, "ions'_part_of_e33_C_per_m2": {"linear": 2.81, "between strains of ±0.5%": 2.81}}}}, "changes": {"from": "AlN with Sc on 25% of the cation sites, stress-free", "the wurtzite phase's static permittivity along c": {"r²SCAN+rVV10": 1.08, "r²SCAN": 1.1, "PBEsol": 1.22, "LDA": 1.21, "HSE06": 1.07, "methods_agree_on_the_sign": "yes"}, "the wurtzite phase's e33, in C/m²": {"r²SCAN+rVV10": 0.06, "r²SCAN": 0.06, "PBEsol": 0.11, "LDA": 0.1, "HSE06": 0.05, "methods_agree_on_the_sign": "yes"}, "the wurtzite phase's d33 with its plane clamped, in pm/V": {"r²SCAN+rVV10": 1.13, "r²SCAN": 1.13, "PBEsol": 1.67, "LDA": 1.67, "HSE06": 1.16, "methods_agree_on_the_sign": "yes"}, "the wurtzite phase's thickness coupling kt², in %": {"r²SCAN+rVV10": 0.8, "r²SCAN": 0.9, "PBEsol": 1.5, "LDA": 1.5, "HSE06": 0.8, "methods_agree_on_the_sign": "yes"}, "the wurtzite phase's C33, in GPa": {"r²SCAN+rVV10": -22, "r²SCAN": -23, "PBEsol": -22, "LDA": -23, "HSE06": -22, "methods_agree_on_the_sign": "yes"}}, "r²SCAN+rVV10_structure_of_the_wurtzite_phase": {"cell_A": [[9.819, 0.0, 0.0], [0.0, 11.338, 0.0], [0.0, 0.0, 10.049]], "fractional_positions": {"Al": "0.0011 0.0018 0.0026; 0.1625 0.2458 0.0095; 0.9991 0.1610 0.2511; 0.1609 0.4048 0.2516; 0.9938 0.9985 0.5008; 0.1543 0.2485 0.4973; 0.9960 0.1553 0.7552; 0.9994 0.4922 0.0062; 0.1594 0.9230 0.2576; 0.9978 0.5042 0.5017; 0.1567 0.7537 0.5126; 0.9893 0.6731 0.7523; 0.1602 0.9205 0.7473; 0.3334 0.1735 0.2653; 0.5049 0.4094 0.2634; 0.5098 0.2466 0.5012; 0.3336 0.4950 0.0168; 0.5017 0.7583 0.9983; 0.5081 0.9246 0.2580; 0.5089 0.7559 0.5045; 0.5013 0.9163 0.7466; 0.8416 0.2405 0.0023; 0.6674 0.1625 0.2563; 0.6735 0.9972 0.5045; 0.8345 0.2377 0.5019; 0.6734 0.1561 0.7498; 0.8324 0.7596 0.9980; 0.8322 0.9245 0.2533; 0.6702 0.5069 0.5029; 0.8356 0.7532 0.5073; 0.6721 0.6852 0.7533; 0.8397 0.9175 0.7495", "Zr": "0.1655 0.4142 0.7550; 0.8354 0.4086 0.7341", "Sc": "0.1613 0.7530 0.9810; 0.3249 0.9986 0.0128; 0.4992 0.2482 0.0002; 0.3323 0.9944 0.4797; 0.3310 0.1583 0.7360; 0.4998 0.4147 0.7359; 0.3353 0.6797 0.2388; 0.3289 0.5012 0.4737; 0.3401 0.6722 0.7426; 0.6718 0.9931 0.9933; 0.8322 0.4058 0.2591; 0.6665 0.6762 0.2474", "Ca": "0.0020 0.6716 0.2429; 0.6692 0.5072 0.9884", "N": "0.0000 0.0026 0.1942; 0.1660 0.2422 0.2003; 0.9971 0.1614 0.4407; 0.1450 0.4089 0.4438; 0.9988 0.9998 0.6893; 0.1448 0.2437 0.6868; 0.0035 0.1634 0.9459; 0.1686 0.4150 0.9614; 0.0060 0.4788 0.1896; 0.1806 0.7788 0.1787; 0.9980 0.6665 0.4695; 0.1450 0.9099 0.4449; 0.0025 0.5131 0.6927; 0.1523 0.7565 0.7091; 0.9796 0.6534 0.9454; 0.1545 0.9289 0.9324; 0.3336 0.0077 0.2330; 0.5015 0.2470 0.2137; 0.3309 0.1838 0.4576; 0.5163 0.4113 0.4585; 0.3315 0.9824 0.6895; 0.5177 0.2367 0.6904; 0.3183 0.1696 0.9444; 0.4736 0.4137 0.9368; 0.3326 0.4845 0.2161; 0.5010 0.7735 0.1859; 0.3322 0.6879 0.4588; 0.5205 0.9131 0.4447; 0.3264 0.4998 0.6799; 0.5151 0.7596 0.6902; 0.3466 0.6566 0.9595; 0.4897 0.9139 0.9337; 0.6664 0.0054 0.2019; 0.8328 0.2316 0.1928; 0.6707 0.1615 0.4467; 0.8334 0.4118 0.4772; 0.6704 0.9952 0.6983; 0.8356 0.2272 0.6887; 0.6817 0.1691 0.9364; 0.8604 0.3959 0.9364; 0.6578 0.4950 0.2149; 0.8225 0.7755 0.1820; 0.6710 0.6696 0.4571; 0.8338 0.9171 0.4458; 0.6712 0.5197 0.7018; 0.8349 0.7578 0.6956; 0.6669 0.7002 0.9387; 0.8536 0.9163 0.9356"}}, "run_times": ["one phase's search with PET-MAD, and its r²SCAN+rVV10 relaxations in our DFT code, 2 runs (96 atoms): 124 to 149 s each on 8 vCPUs (AMD EPYC).", "r²SCAN+rVV10 relaxations and responses to fields and strains, for 1 phase, in our DFT code (96 atoms): 1,392 s on 16 vCPUs (AMD EPYC 9755).", "the phases relaxed again in r²SCAN, in our DFT code, with steps from PET-MAD (96 atoms): 76 s on 8 vCPUs (Intel Xeon).", "r²SCAN relaxations and responses to fields and strains, for 1 phase, in our DFT code (96 atoms): 1,117 s on 16 vCPUs (Intel Xeon).", "the phases relaxed again in PBEsol, in our DFT code, with steps from PET-MAD (96 atoms): 41 s on 8 vCPUs (AMD EPYC).", "PBEsol relaxations and responses to fields and strains, for 1 phase, in our DFT code (96 atoms): 513 s on 16 vCPUs (AMD EPYC).", "the phases relaxed again in LDA, in our DFT code, with steps from PET-MAD (96 atoms): 192 s on 8 vCPUs (Intel Xeon).", "LDA relaxations and responses to fields and strains, for 1 phase, in our DFT code (96 atoms): 631 s on 16 vCPUs (Intel Xeon Platinum 8124M).", "HSE06 relaxations and responses to fields and strains, for 1 phase, in our DFT code (96 atoms): 179 s on one H100."]}